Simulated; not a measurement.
{"formula": "CdTlSb", "space_group": "Pnma", "property": "relaxed structure and formation energy", "method": {"name": "r²SCAN+rVV10", "program": "our DFT code", "known_error": "On compounds with a large volume per atom in our tests, it missed measured formation enthalpies by 0.06 eV per atom and volumes by 1.7% on average. Its competing phases and elements may have used one too. Put on one zero, their energies agreed within 0.13 meV per atom in nine of ten, but about one magnetic run in fifty ended in another state."}, "notes": ["A learned potential took the relaxation's first steps, and DFT finished it. No distortion of lower symmetry was looked for, except any that an order of spins or orbitals brings, so the crystal may be unstable against one.", "The values with spin–orbit coupling rest on a further run, with no atom moved. All the others leave it out. In our tests on six compounds, our DFT code and VASP differed by 0.01 eV per atom on average in the coupling's effect on the formation energy.", "The hull is built from a list of measured and predicted phases of these elements, in the same method. Most of those were relaxed by a learned potential and then loosely by DFT, which in a few left the potential's cell as it was.", "Without spin–orbit coupling, which lowers free atoms of Tl, Pb, Bi and Po, the cohesive energy is too high.", "The formation energy is relative to hcp Cd, hcp Tl and rhombohedral Sb.", "Our list of phases has no other structure of this formula, so none was compared."], "caution": "Some of these results are doubtful; see the notes after them.", "structure": {"cell": {"a": 8.481, "b": 4.897, "c": 8.288}, "sites": [["Cd", "4c", 0.157, 0.25, 0.0884], ["Tl", "4c", 0.0051, 0.25, 0.6743], ["Sb", "4c", 0.3022, 0.25, 0.4027]], "relaxed_in": "r²SCAN+rVV10", "before_relaxation": {"source": "a measured one from the Crystallography Open Database", "space_group": "Pnma", "cell": {"a": 8.177, "b": 4.885, "c": 8.514}, "sites": [["Cd", "4c", 0.1573, 0.25, 0.0864], ["Tl", "4c", 0.0048, 0.25, 0.6724], ["Sb", "4c", 0.3037, 0.25, 0.4013]]}}, "values": {"formation_energy_eV_per_atom": -0.106, "energy_above_hull_meV_per_atom": 0, "cohesive_energy_eV_per_atom": 2.27, "band_gap_eV": 0.0, "states_at_fermi_level_per_eV_per_atom": 0.015, "unenhanced_sommerfeld_coefficient_mJ_per_K2_per_mol_of_atoms": 0.03, "density_g_per_cm3": 8.46, "volume_Å3_per_atom": 28.68, "magnetic_order": "none", "formation_energy_with_spin_orbit_eV_per_atom": -0.076, "band_gap_with_spin_orbit_eV": 0.0, "states_at_fermi_level_with_spin_orbit_per_eV_per_atom": 0.016, "dimensions_of_bonding": 3, "is_polar": false, "nearest_neighbours_Å": {"Cd–Sb": 2.88, "Tl–Sb": 3.38}, "neighbours": {"Cd": "4 Sb (1 at 2.88, 2 at 2.91 and 1 at 3.01 Å) and 4 Tl (2 at 3.43 and 2 at 3.67 Å)", "Tl": "5 Sb (1 at 3.38, 2 at 3.50 and 2 at 3.63 Å), 4 Cd (2 at 3.43 and 2 at 3.67 Å) and 2 Tl at 3.79 Å", "Sb": "4 Cd (1 at 2.88, 2 at 2.91 and 1 at 3.01 Å) and 5 Tl (1 at 3.38, 2 at 3.50 and 2 at 3.63 Å)"}, "shortest_distances_of_other_pairs_Å": {"Cd–Cd": 3.9}, "lowest_mixture_of_other_formulas": [{"formula": "Cd3Tl2Sb3", "space_group": "C2/m", "share_of_atoms": 0.889, "formation_energy_eV_per_atom": -0.1, "structure_is_from": "the Materials Project"}, {"formula": "Tl", "share_of_atoms": 0.111}], "energy_above_that_mixture_meV_per_atom": -17}, "measured": ["Measured at an unlisted temperature: a = 8.177 Å, b = 4.885 Å and c = 8.514 Å (Zeitschrift für Naturforschung B 34, 1686, 1979; COD 7222183). The relaxed volume is 1.2% larger. In the measured cell, the relaxed fractional coordinates put every atom within 0.02 Å of its measured place.", "Measured: volume 28.34 Å³/atom (diffraction)."], "notes_on_the_results": {"notes": ["The states at the Fermi level are averaged over about 0.1 eV. The mesh of k-points doesn't resolve so few, so they and the Sommerfeld coefficient are only rough.", "The relaxed crystal is itself among the listed phases, one from the Materials Project, and the Materials Project or the COD lists a sample in its space group.", "No moments survive from a start with parallel spins.", "It has no gap, as the valence and conduction bands overlap, by at least 0.13 eV.", "With spin–orbit coupling it has no gap, as the valence and conduction bands overlap by at least 0.18 eV. Without it there is none, as they overlap by at least 0.13 eV. The two overlaps come from different k-points, so a change in them needn't all be the coupling's.", "Its bands, in r²SCAN+rVV10, touch or overlap only slightly, and that functional can close a real gap."]}, "run_times": {"relaxation_and_ground_state": ["Our DFT code, r²SCAN+rVV10 single point, 4 runs (12 atoms): from 10 s (45 k-points, light settings) to 31 s (24 k-points, spin-polarised) on 4 vCPUs (AMD EPYC), summing to 83 s.", "Our DFT code, r²SCAN+rVV10 relaxation, 3 runs (12 atoms): from 12 s (128 k-points, 2 steps) to 23 s (128 k-points, 7 steps) on 16 vCPUs (AMD EPYC), summing to 50 s.", "Our DFT code, r²SCAN+rVV10 single point with band energies, 2 runs (12 atoms, 72 k-points): 15 s (bands at 102 k-points) and 29 s (bands at 407 k-points) on 16 vCPUs (AMD EPYC).", "Our DFT code, r²SCAN+rVV10 single point with band energies (12 atoms, 72 k-points, bands at 14 k-points): 22 s on 4 vCPUs (AMD EPYC).", "Our DFT code, r²SCAN+rVV10 single point with density of states (12 atoms, 54 k-points, 432-point k-mesh for the density of states): 9 s on 16 vCPUs (AMD EPYC).", "Our DFT code, r²SCAN+rVV10+SOC single point with density of states (12 atoms, 54 k-points, 432-point k-mesh for the density of states): 41 s on 16 vCPUs (AMD EPYC).", "Our DFT code, r²SCAN+rVV10+SOC single point with band energies (12 atoms, 54 k-points, bands at 15 k-points): 28 s on 16 vCPUs (AMD EPYC).", "Together these used 53 vCPU-minutes."]}}